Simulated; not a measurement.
{"formula": "Ca4NiSn8", "space_group": "Pmm2", "property": "Mössbauer parameters", "of": {"nucleus": "119Sn"}, "method": {"name": "r²SCAN", "program": "dft", "known_error": "In our tests its isomer shifts missed 27 measured ones by 0.12 mm/s on average, and its splittings were typically a quarter off, and too large for tin(II)."}, "notes": ["The parameters are for atoms at rest. Velocities are for the γ ray of 23.87 keV. The splitting has the sign of eQVzz, for the excited level's tabulated quadrupole moment Q of −132 mb (Stone, IAEA, INDC(NDS)-0833, 2021). A site's number counts its element's sites in the structure's order.", "The isomer shift is against CaSnO₃ or SnO₂, from the density at the nucleus by a straight line that is fitted to the measured shifts of 27 sites. How well it ranks similar crystals hasn't been tested.", "Spin–orbit coupling is left out, which can move the gradients at and beside Sn. In our tests it moved some heavy elements' by next to nothing, and Bi's in Bi₂Se₃ by over half.", "Where the asymmetry is near 1, the signs and Vzz's axis say little."], "values": {"sites": {"Sn1": {"isomer_shift_mm_per_s": 2.53, "quadrupole_splitting_mm_per_s": 0.41, "Vzz_1e21_V_per_m2": -4.92, "asymmetry": 0.03, "Vzz_axis": "along c"}, "Sn2": {"isomer_shift_mm_per_s": 1.95, "quadrupole_splitting_mm_per_s": -0.79, "Vzz_1e21_V_per_m2": 9.36, "asymmetry": 0.3, "Vzz_axis": "along a"}, "Sn3": {"isomer_shift_mm_per_s": 2.33, "quadrupole_splitting_mm_per_s": 1.65, "Vzz_1e21_V_per_m2": -18.2, "asymmetry": 0.74, "Vzz_axis": "along b"}, "Sn4": {"isomer_shift_mm_per_s": 2.19, "quadrupole_splitting_mm_per_s": -1.53, "Vzz_1e21_V_per_m2": 18.2, "asymmetry": 0.23, "Vzz_axis": "along a"}, "Sn5": {"isomer_shift_mm_per_s": 2.3, "quadrupole_splitting_mm_per_s": 1.35, "Vzz_1e21_V_per_m2": -15.9, "asymmetry": 0.41, "Vzz_axis": "along b"}, "Sn6": {"isomer_shift_mm_per_s": 2.16, "quadrupole_splitting_mm_per_s": -1.95, "Vzz_1e21_V_per_m2": 22.0, "asymmetry": 0.65, "Vzz_axis": "along b"}, "Sn7": {"isomer_shift_mm_per_s": 2.31, "quadrupole_splitting_mm_per_s": 1.58, "Vzz_1e21_V_per_m2": -17.1, "asymmetry": 0.83, "Vzz_axis": "along b"}, "Sn8": {"isomer_shift_mm_per_s": 2.54, "quadrupole_splitting_mm_per_s": -0.18, "Vzz_1e21_V_per_m2": 2.23, "asymmetry": 0.02, "Vzz_axis": "along a"}}, "mean_isomer_shift_mm_per_s": 2.29}, "structure": {"cell": {"a": 4.498, "b": 4.645, "c": 16.286}, "sites": [["Ca", "1a", 0, 0, 0], ["Ca", "1b", 0, 0.5, 0.4888], ["Ca", "1c", 0.5, 0, 0.1827], ["Ca", "1d", 0.5, 0.5, 0.6933], ["Ni", "1a", 0, 0, 0.7917], ["Sn", "1a", 0, 0, 0.3398], ["Sn", "1a", 0, 0, 0.6387], ["Sn", "1b", 0, 0.5, 0.1581], ["Sn", "1b", 0, 0.5, 0.859], ["Sn", "1c", 0.5, 0, 0.5221], ["Sn", "1c", 0.5, 0, 0.8557], ["Sn", "1d", 0.5, 0.5, 0.0257], ["Sn", "1d", 0.5, 0.5, 0.3265]], "relaxed_in": "r²SCAN", "starting_structure": "a calculated one from the Alexandria database"}, "ground_state": {"method": "r²SCAN", "program": "dft", "energy_above_hull_meV_per_atom": 83, "magnetic_order": "none"}, "notes_on_the_results": {"notes": ["At Sn1, a coarser mesh of k-points changes the quadrupole splitting by 0.05 mm/s.", "At Sn8, a coarser mesh of k-points changes the quadrupole splitting by 0.02 mm/s.", "By Löwdin's projections, Sn3's valence shell holds 1.51 s and 2.80 p electrons, of which the p orbital along the axis of Vzz holds 1.13 electrons, and the two across it 0.83 each on average; Sn4's valence shell holds 1.51 s and 2.75 p electrons, of which the p orbital along the axis of Vzz holds 0.78 electrons, and the two across it 0.99 each on average; Sn6's valence shell holds 1.50 s and 2.78 p electrons, of which the p orbital along the axis of Vzz holds 0.77 electrons, and the two across it 1.00 each on average. These counts move charge from anions to cations, so they compare only between sites with like neighbours, and to about 0.03 electron. In our tests such counts followed large changes of a gradient, but not always those of about 10%. In a few test crystals an s electron was worth about +3.6 mm/s of shift, and a p electron −0.4."]}, "run_times": {"this_property": ["r²SCAN single point with electric field gradients, 2 runs (13 atoms): 31 s (256 k-points) and 50 s (594 k-points) on 16 vCPUs.", "r²SCAN single point (13 atoms, 256 k-points): 37 s on 16 vCPUs (AMD EPYC).", "Together these used 31 vCPU-minutes."]}}